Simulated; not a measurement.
{"formula": "Zr4TiAg", "space_group": "P4/mmm", "property": "magnetic moments under pressure", "method": {"name": "r²SCAN, from cells of slightly less and more volume with the shape and atoms relaxed, at 0 K", "program": "dft", "known_error": "In our tests of r²SCAN on three strongly magnetic metals, the net moment's fall with pressure was within 12% of the measured one in two of them, but three times too small in YFe₂, and in 29 crystals whose d ln m/d ln V was 1 or more, another meta-GGA found no magnetic order in half, and typically differed by a factor of two in the rest."}, "notes": ["The remaining notes are on the crystal's structure and ground state.", "r²SCAN can give a metal moments that are too large, or that the real one lacks, and can choose the wrong order."], "values": {"log_moment_slope_with_log_volume": 1.13, "hydrostatic_bulk_modulus_GPa": 97.7}, "structure": {"cell": {"a": 3.315, "c": 11.678}, "sites": [["Zr", "2g", 0, 0, 0.337], ["Zr", "2h", 0.5, 0.5, 0.1585], ["Ti", "1a", 0, 0, 0], ["Ag", "1d", 0.5, 0.5, 0.5]], "relaxed_in": "r²SCAN", "starting_structure": "a calculated one from the Alexandria database"}, "ground_state": {"method": "r²SCAN", "program": "dft", "energy_above_hull_meV_per_atom": 50, "magnetic_order": "antiferromagnetic"}, "notes_on_the_results": {"notes": ["With 2% less and more volume (steps of 0.02 in ln V), and the shape and atoms relaxed, in the same magnetic order, the pressure changes by +2.03 and −1.88 GPa, which is a bulk modulus of 97.7 GPa. Each 1% of volume changes a by 0.27% and c by 0.46%.", "The integral of the spin density's size, which is 0.42 μB per atom, changes by −2.24% when squeezed and by +2.27% when stretched, so d ln m/d ln V is 1.13."]}, "run_times": {"this_property": ["r²SCAN relaxation in a fixed cell, 7 runs (12 atoms, 384 k-points, spin-polarised): from 16 s (1 step) to 2.0 min (4 steps) on 16 vCPUs (Intel Xeon), summing to 6.1 min."]}}